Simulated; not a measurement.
{"formula": "KClO3", "space_group": "P2_1/m", "property": "relaxed structure and ground state", "method": {"name": "PBE", "program": "VASP 6.6.1", "in_general": "The crystal is relaxed with density functional theory in VASP, a plane-wave PAW code, using PBE, a GGA functional, with spin. DFT starts from a learned potential's guess (PET-MAD or PET-OMat) where that lies near the starting structure, and from the starting structure too where the guess goes far. A few collinear magnetic orders are tried wherever a moment survives, and the relaxation keeps the starting symmetry unless such an order lowers it. All this is at 0 K, for perfectly ordered crystals, without zero-point energy, spin–orbit coupling, a Hubbard U or long-range dispersion forces. VASP gives the energies, forces and stresses, and our own optimiser moves the atoms and the cell, with the stress corrected for the finite cutoff."}, "structure": {"cell": {"a": 4.747, "b": 5.737, "c": 7.414, "beta": 110.47}, "sites": [["K", "2e", 0.1375, 0.25, 0.2948], ["Cl", "2e", 0.4515, 0.25, 0.8167], ["O", "2e", 0.7901, 0.25, 0.889], ["O", "4f", 0.3493, 0.0387, 0.6887]], "relaxed_in": "PBE", "starting_structure": "a measured one from the Crystallography Open Database", "before_relaxation": {"space_group": "P2_1/m", "cell": {"a": 4.63, "b": 5.568, "c": 6.968, "beta": 108.37}, "sites": [["K", "2e", 0.1469, 0.25, 0.2914], ["Cl", "2e", 0.4465, 0.25, 0.8255], ["O", "2e", 0.7844, 0.25, 0.8835], ["O", "4f", 0.3399, 0.0361, 0.6943]]}}, "values": {"volume_Å3_per_atom": 18.92, "density_g_per_cm3": 2.15, "formation_energy_eV_per_atom": -0.733, "band_gap_eV": 5.46, "least_direct_gap_eV": 5.46, "magnetic_order": "none"}, "measured": ["Measured at an unlisted temperature: a = 4.630 Å, b = 5.568 Å, c = 6.968 Å and β = 108.37° (Acta Crystallographica B 37, 913, 1981; COD 2106873). The relaxed volume is 11.0% larger. In the measured cell, the relaxed fractional coordinates put every atom within 0.08 Å of its measured place."], "notes_on_the_results": {"notes": ["Relaxed KClO₃: space group P2_1/m, 10 atoms in the primitive cell, 18.92 Å³ per atom, 2.15 g/cm³", "Neighbours: K has 9 O at 2.88 to 3.25 Å. Cl has 3 O at 1.51 Å. O1 has 1 Cl at 1.51 Å and 3 K (1 at 2.88 and 2 at 3.25 Å). O2 has 1 Cl at 1.51 Å and 3 K (1 at 2.88, 1 at 2.91 and 1 at 2.99 Å). The shortest K–Cl distance is 3.63 Å.", "Formation energy: −0.733 eV per atom, from bcc K (space group Im-3m), Cl₂ molecules and O₂ molecules.", "Magnetism: no moments survive from a start with parallel spins.", "Band gap (PBE): 5.46 eV, direct, at a point near k = (0.5, 0.31, −0.5). The valence bands are as high at a point near k = (0.5, 0.2, −0.5), to within 0.01 eV. Here k is in the reciprocal axes of the conventional cell."]}, "run_times": {"this_calculation": ["VASP, PBE single point, 2 runs (10 atoms): 32 s (36 k-points, spin-polarised, light settings) and 34 s (120 k-points) on 16 vCPUs.", "The learned potential PET-OMat, finite-difference Hessian to precondition DFT's relaxation, 2 runs (10 atoms): 14 to 15 s each on 4 vCPUs (AMD EPYC).", "VASP, PBE relaxation, 2 runs (10 atoms): 46 s (24 k-points, 3 steps) and 2.1 min (36 k-points, 7 steps) on 16 vCPUs (AMD EPYC).", "VASP, PBE single point with band energies (10 atoms, 48 k-points, bands at 206 k-points): 1.9 min on 16 vCPUs (AMD EPYC).", "Together these used 96 vCPU-minutes."]}}